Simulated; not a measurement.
{"formula": "La2Co4GaAl", "space_group": "P-3m1", "property": "plasma frequency and Fermi velocity", "method": {"name": "r²SCAN", "program": "The DFT code and BoltzTraP2 26.3.1", "known_error": "In our tests on 28 metals, its plasma frequencies missed the measured ones by 13% in the median and were mostly too high, most of all in the magnets Fe and FeSn, at 1.7 and 2.6 times the measured."}, "notes": ["BoltzTraP2 interpolated the bands from 168 irreducible k-points. The sums over the Fermi surface are at 300 K, without spin–orbit coupling. The plasma frequency is Drude's, unscreened. All electrons are taken to have one mean free path λ, which isn't calculated. Correlations that make electrons heavier are left out.", "These are the figures of the magnetic order that is given, and can change much with that order.", "The remaining notes are on the crystal's structure and ground state.", "r²SCAN puts the magnetic metals Cr, Fe and Co too low in energy beside many of their compounds, so one that has been made can seem unstable, most of all where that element is among its competing phases.", "r²SCAN can give a metal moments that are too large, or that the real one lacks, and can choose the wrong order."], "values": {"plasma_frequency_eV": 3.81, "rms_fermi_velocity_1e5_m_per_s": 4.4, "resistivity_times_mean_free_path_1e-16_ohm_m2": 16.8, "lowest_plasma_frequency_eV": 3.26, "highest_plasma_frequency_eV": 4.06, "resistivity_times_mean_free_path_along_best_axis_1e-16_ohm_m2": 15.6, "resistivity_times_mean_free_path_along_worst_axis_1e-16_ohm_m2": 20.0, "spin_polarisation_of_current_percent": 28}, "structure": {"cell": {"a": 4.202, "c": 10.277}, "sites": [["La", "2d", "1/3", "2/3", 0.2504], ["Co", "2d", "1/3", "2/3", 0.5176], ["Co", "2d", "1/3", "2/3", 0.9837], ["Ga", "1a", 0, 0, 0], ["Al", "1b", 0, 0, 0.5]], "relaxed_in": "r²SCAN", "starting_structure": "a calculated one from the Open Quantum Materials Database"}, "ground_state": {"method": "r²SCAN", "program": "dft", "energy_above_hull_meV_per_atom": 98, "magnetic_order": "ferromagnetic"}, "notes_on_the_results": {"notes": ["The plasma frequency is 4.06 eV in the ab plane and 3.26 along c, with a root mean square of 3.81.", "The resistivity times λ is 15.6 × 10⁻¹⁶ Ω m² in the ab plane and 20.0 along c, with a harmonic mean of 16.8.", "The mean plasma frequency is 3.05 eV for the majority spin and 2.29 eV for the minority spin, which add in squares. In these sums the two spins have 0.20 and 0.37 states per eV and atom, with root-mean-square velocities of 5.95 and 3.28 × 10⁵ m/s. With one relaxation time, the current's spin polarisation is 28%, in favour of the majority spin."]}, "run_times": {"this_property": ["r²SCAN single point with band energies, 3 runs (8 atoms, 576 k-points, spin-polarised): from 24 s (bands at 168 k-points) to 44 s (bands at 320 k-points) on 16 vCPUs (Intel Xeon), summing to 93 s.", "BoltzTraP2, band interpolation and Boltzmann transport, 2 runs (8 atoms, 12 bands): 13 s (68 irreducible k-points) and 13 s (168 irreducible k-points) on 4 vCPUs (AMD EPYC).", "Together these used 27 vCPU-minutes."]}}